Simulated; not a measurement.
{"formula": "C4H5LiO6", "space_group": "P2_1", "property": "Seebeck coefficient against doping and temperature", "of": {"carriers": "holes"}, "method": {"name": "Boltzmann equation at a constant relaxation time, on r²SCAN's bands with spin–orbit coupling and without rVV10", "program": "The DFT code and BoltzTraP2 26.3.1", "known_error": "In our only tests with gaps over 1 eV in r²SCAN, on three oxides and TiCoSb, whose gaps reach 2.2 eV, it fell short of all 14 measured coefficients, typically by a third. Our checks add no k-points between the lines that a note describes, so a value can occasionally be off by several times what they show, above all where many bands cross near an edge, as in a supercell."}, "notes": ["Each mass is that of one parabolic band with as many holes and the same conductivity or Seebeck coefficient.", "While one sign of carrier conducts, the coefficient depends on how the relaxation time changes with energy, and not on its length. The second set of values has scattering in proportion to the density of states, which in doped crystals missed measurements by more, nearly always falling short, and sometimes had the wrong sign.", "Doping only moves the Fermi level in the static crystal's bands, which is crude at 10²¹ per cm³. Phonon drag and polarons are left out, and whether the crystal can be so doped or so heated isn't calculated.", "The remaining notes are on the crystal's structure and ground state.", "The gap in r²SCAN+rVV10 is typically 20 to 30% too narrow, by our tests."], "caution": "Some of these results are doubtful; see the notes after them.", "structure": {"cell": {"a": 5.027, "b": 8.22, "c": 7.407, "beta": 107.7}, "sites": [["Li", "2a", 0.0507, 0, 0.1601], ["H", "2a", 0.0974, 0.2969, 0.1384], ["H", "2a", 0.1414, 0.1765, 0.8701], ["H", "2a", 0.339, 0.7375, 0.6961], ["H", "2a", 0.3904, 0.3762, 0.6383], ["H", "2a", 0.4231, 0.031, 0.7412], ["C", "2a", 0.0151, 0.3651, 0.4764], ["C", "2a", 0.1737, 0.8143, 0.7177], ["C", "2a", 0.3021, 0.9704, 0.8224], ["C", "2a", 0.4992, 0.9221, 0.0161], ["O", "2a", 0.037, 0.7264, 0.8263], ["O", "2a", 0.0756, 0.065, 0.8373], ["O", "2a", 0.0852, 0.9346, 0.414], ["O", "2a", 0.2705, 0.3585, 0.9807], ["O", "2a", 0.2801, 0.3319, 0.5095], ["O", "2a", 0.4227, 0.9458, 0.1601]], "relaxed_in": "r²SCAN+rVV10", "starting_structure": "a measured one from the Crystallography Open Database"}, "values": {"net_doping_per_cm3": [1e+18, 1e+19, 1e+20, 1e+21], "seebeck_coefficient_microvolt_per_K": {"300 K": [802, 603, 405, 207], "600 K": [829, 630, 432, 230], "900 K": [838, 640, 441, 239]}, "seebeck_coefficient_with_scattering_by_density_of_states_microvolt_per_K": {"300 K": [771, 572, 376, 195], "600 K": [842, 643, 445, 248], "900 K": [858, 659, 461, 260]}, "seebeck_coefficient_by_axis_microvolt_per_K": {"best conducting": {"300 K": [803, 604, 406, 207], "600 K": [825, 627, 428, 226], "900 K": [832, 633, 435, 232]}, "second": {"300 K": [820, 621, 424, 234], "600 K": [856, 658, 459, 258], "900 K": [864, 665, 466, 265]}, "third": {"300 K": [750, 551, 353, 159], "600 K": [819, 621, 422, 226], "900 K": [883, 684, 486, 293]}}, "conductivity_over_relaxation_time_1e18_per_ohm_m_s": {"300 K": [0.0036, 0.036, 0.35, 3.3], "600 K": [0.0025, 0.025, 0.25, 2.4], "900 K": [0.002, 0.02, 0.19, 1.9]}, "conductivity_over_relaxation_time_by_axis_1e18_per_ohm_m_s": {"best conducting": {"300 K": [0.009, 0.09, 0.9, 8.6], "600 K": [0.0064, 0.064, 0.63, 6.0], "900 K": [0.0048, 0.048, 0.48, 4.5]}, "second": {"300 K": [0.0011, 0.011, 0.1, 1.0], "600 K": [0.00092, 0.0092, 0.092, 0.91], "900 K": [0.00081, 0.0081, 0.08, 0.79]}, "third": {"300 K": [0.00057, 0.0057, 0.055, 0.45], "600 K": [0.00031, 0.003, 0.03, 0.28], "900 K": [0.00025, 0.0025, 0.025, 0.24]}}, "fermi_level_below_the_valence_band_top_eV": {"300 K": [-0.18, -0.12, -0.06, 0.0], "600 K": [-0.41, -0.3, -0.18, -0.05], "900 K": [-0.66, -0.48, -0.3, -0.11]}, "conductivity_mass_in_electron_masses": {"300 K": [7.9, 7.9, 8.0, 8.4], "600 K": [11, 11, 11, 12], "900 K": [14, 14, 14, 15]}, "seebeck_mass_in_electron_masses": {"300 K": [11, 11, 11, 10], "600 K": [6.7, 6.7, 6.7, 6.2], "900 K": [4.8, 4.8, 4.8, 4.5]}, "highest_power_factor_over_relaxation_time_1e10_W_per_m_K2_s": {"300 K": 14, "600 K": 13, "900 K": 11}, "doping_at_that_power_factor_per_cm3": {"300 K": 1e+21, "600 K": 1e+21, "900 K": 1e+21}, "seebeck_coefficient_at_that_power_factor_microvolt_per_K": {"300 K": 207, "600 K": 230, "900 K": 239}, "gap_of_these_bands_eV": 5.02}, "ground_state": {"method": "r²SCAN+rVV10", "program": "dft", "energy_above_hull_meV_per_atom": 132, "magnetic_order": "none"}, "notes_on_the_results": {"notes": ["The holes are so heavy that they may hop rather than move in bands, which the calculation assumes.", "The bands have a gap of 5.02 eV, against a gap of 5.02 eV without spin–orbit coupling.", "Within 0.3 eV of their top, the valence bands have maxima at the zone-boundary point k = (0, 0, 0.5) (one valley), at the zone-boundary point k = (0, 0.5, 0.5) (one valley, 0.03 eV lower) and at a point near k = (0.11, 0, 0.08) (2 valleys, 0.26 eV lower). Here k is in the reciprocal axes of the conventional cell. Valleys with a barrier of under 15 meV between them count as one. Where two bands cross, the interpolation can make the crossing look like a valley.", "The sums count the calculated bands' states within 1.2 eV of the band edges, with BoltzTraP2's limit on the Fermi function's argument (fd._FD_XMAX) set to 60. For the second set, our script finds the mean squared velocity at each energy in bins of 0.005 meV, on up to eight randomly shifted k-meshes.", "BoltzTraP2 interpolated the bands from 405 k-points that symmetry leaves distinct, and misses further points near the edges by about 1 meV. The crystal's lattice planes lie up to 8.2 Å apart, so each k-point near a band edge was put on a line of 16 across the zone, at right angles to those planes. As a check, the sums were repeated with lines of half as many, and with a Fourier series that is smoother from one line to the next, each time with other random shifts. That changes the given tables of Seebeck coefficients and conductivities by 4% or less, with a coefficient's size taken as at least 86 μV/K and at most 500.", "The values without an axis are for grains of all orientations side by side. In so low a symmetry the axes are the conductivity's principal ones, which are found anew at each doping and temperature. It can conduct under 5% as well along the third as it does at best, so the coefficient there is of little use.", "The highest power factor is sought among the dopings of 10¹⁷ to 10²¹ per cm³ that give the coefficient the carriers' own sign, and leave the Fermi level within 0.5 eV of the gap. At 300, 600 and 900 K it is still rising at one of those limits."]}, "run_times": {"this_property": ["r²SCAN single point (32 atoms, 36 k-points): 16 s on 4 vCPUs (AMD EPYC).", "r²SCAN single point (32 atoms, 144 k-points): 15 s on 16 vCPUs (AMD EPYC).", "r²SCAN single point with band energies, 2 runs (32 atoms, 36 k-points): 9 s (bands at 24 k-points) and 17 s (bands at 88 k-points) on 16 vCPUs (AMD EPYC).", "r²SCAN+SOC single point with band energies, 2 runs (32 atoms, 36 k-points): 36 s (bands at 48 k-points) and 80 s (bands at 160 k-points) on 16 vCPUs (AMD EPYC).", "r²SCAN+SOC single point with band energies (32 atoms, 36 k-points, bands at 239 k-points): 3.2 min on 16 vCPUs (Intel Xeon).", "BoltzTraP2, band interpolation and Boltzmann transport, 3 runs (32 atoms, 24 bands): from 44 s (405 irreducible k-points) to 45 s (207 irreducible k-points) on 4 vCPUs, summing to 2.2 min.", "BoltzTraP2, band interpolation and search for valleys (32 atoms, 24 bands, 172 irreducible k-points): 2 s on 4 vCPUs (Intel Xeon).", "Together these used 1.7 vCPU-hours."]}}